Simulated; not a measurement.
{"property": "adsorption energy", "adsorbate": "MeOH", "adsorbate_name": "methanol", "adsorbate_formula": "CH4O", "surface": "α-quartz SiO₂(0001) with 9.7 geminal silanols per nm²", "series": ["Adsorption of water and the alcohols, ROH, on α-quartz SiO₂(0001) with 9.7 geminal silanols per nm², changing the group R", "Adsorption of MeOH on hydroxylated SiO₂, changing its form and face", "Adsorption of MeOH on α-quartz SiO₂(0001), changing how the surface is ended"], "definition": "The energy of the slab with one adsorbate, less those of the relaxed clean slab and the free adsorbate, so that a negative one means binding. It has no zero-point, thermal or spin–orbit term.", "method": "Plane-wave PAW DFT, with a dipole correction and Gaussian smearing of 0.01 eV, extrapolated to none. r²SCAN+rVV10 relaxed the slabs at a cutoff of 570 eV with the Γ point. rev-vdW-DF2, RPBE-D3, HSE06-D3 and ωB97M-V are self-consistent single points on those structures, at 510 eV (570 for ωB97M-V). D3 is the dftd3 library's, with zero damping for RPBE and Becke–Johnson damping for HSE06. The free adsorbate is in a box, at Γ. The DFT code's cutoffs are the middle of a smooth edge, and its single points have its search for lower electronic states. The slab's runs have no spin, and that with the adsorbate was tested for a magnetic state.", "slab": "The slab was cut from the bulk crystal, with five planes of Si. Its lowest layers are held at the bulk's places, and their cut bonds are capped with OH. Its top was annealed with the learned potential PET-MAD-S 1.6, and r²SCAN+rVV10 then chose among several forms. Its cell has 35 Si, 84 O and 28 H, and one adsorbate on one side, which is 0.70 per nm².", "search": "The learned potential PET-MAD with D3 proposed poses from 80 starts and 48 further moves. DFT took a few steps in 10 trials, and went on to relax 3. The search was for the whole molecule, and didn't look for its reactions, whose products may lie much lower. Starts were put in contact, so a barrier may lie between the gas and a structure here.", "known_errors": "Against 14 measured energies of small molecules on hydroxylated silica, r²SCAN+rVV10 failed our check. It missed them by 0.51 eV on average (95% of their mean), mostly binding too strongly, and changes between like cases by 0.30 eV (326%). The other methods' errors in the energies were 83% in rev-vdW-DF2, 78% in RPBE-D3, 101% in HSE06-D3 and 93% in ωB97M-V. All but one of those cases set a powder against the best site of a small patch of glass, which has deep hollows and strained Si. They leave out additions across a Si–O bond, by a rule made after the first results. On quartz, the one crystal, r²SCAN+rVV10's error was 5%. In 76 adsorptions of molecules on silicon and, less often, its oxide and nitride, mostly weak ones, the mean differences from our values corrected to CCSD(T) were 8% (0.05 eV) for r²SCAN+rVV10, 10% for rev-vdW-DF2, 12% for ωB97M-V, 15% for RPBE-D3 and 17% for HSE06-D3. In 70 random cases, two searches that were at least as thorough as this one differed by over 0.05 eV in five (by up to 1.2 eV, or about 50%), and in a sixth only one of them found a minimum with the molecule whole. So a lower structure is missed in a few per cent or more. In 25 cases, 1.3 to 2 times the area moved the energy by 0.02 eV on average (1%), and 0.19 at most. In 27 cases on nine crystalline faces, a slab half as thick again moved it by 0.01 eV on average (1%) and 0.08 at most, but on rutile TiO₂(110) the thickness moved it by up to 0.3 eV (12%).", "adsorption_energy_eV": {"r²SCAN+rVV10": -0.65, "rev-vdW-DF2": -0.61, "RPBE-D3": -0.5, "HSE06-D3": -0.63, "ωB97M-V": -0.55}, "agreement": "The 5 functionals agree on the sign. They span 0.15 eV, or 23% of r²SCAN+rVV10's value.", "log10_of_the_desorption_rate_per_s": {"about": "Only an estimate, which takes the binding energy for the barrier. Its prefactor of 1e15 per second is assumed, and could be off by two or three powers of ten. Each 0.1 eV of error in the energy is about another, and r²SCAN+rVV10 mostly binds too strongly, so the true rate is probably higher, and may lie outside the range. A reaction may come first.", "150 °C": {"r²SCAN+rVV10": 7, "range_over_the_functionals": [7, 9]}, "300 °C": {"r²SCAN+rVV10": 9, "range_over_the_functionals": [9, 11]}}, "in_r²SCAN+rVV10": {"geometry": {"about": "A bond here is a distance within 0.4 Å of the sum of two covalent radii, or 0.3 Å with H.", "binding": "No atom of it is within bonding distance of the surface. It donates 1 hydrogen bond and accepts 1 hydrogen bond.", "hydrogen_bonds_ang": [{"surface O–H···O": 1.55}, {"adsorbate O–H···O": 1.77}], "height_of_its_lowest_O_over_the_outermost_O_ang": 1.88, "its_most_changed_bonds_free_and_adsorbed_ang": {"O–H": [[0.96, 0.977]], "C–O": [[1.42, 1.428]], "C–H": [[1.095, 1.091], [1.095, 1.095], [1.088, 1.088]]}, "largest_move_in_the_slab_but_for_H_ang": {"O": 0.38}, "shortest_distance_to_its_periodic_images_ang": 10.51}, "parts_of_the_energy_eV": {"straining_the_slab": 0.3, "straining_the_adsorbate": 0.01, "joining_the_two_in_those_shapes": -0.96}, "rVV10's_term_within_the_whole_eV": -0.14, "bader_charges_e": {"net_on_the_adsorbate's_atoms": 0.04, "at_its_closest_bonds_before_and_after": {"surface H (which had bonds to 1 O)": [0.64, 0.66], "adsorbate O (which had bonds to 1 C and 1 H)": [-1.11, -1.17], "adsorbate H (which had bonds to 1 O)": [0.56, 0.63], "surface O (which had bonds to 1 H and 1 Si)": [-1.5, -1.5]}}, "dipole_of_the_free_adsorbate_debye": 1.6, "shift_of_the_vacuum_level_on_adsorption_eV": -0.14, "vibrations": {"about": "Harmonic and unscaled. The slab is fixed. Modes against the surface are rough, and those under 100 cm⁻¹ aren't listed.", "free_per_cm": [3829, 3113, 3035, 2982, 1507, 1494, 1472, 1373, 1172, 1082, 1041, 301], "adsorbed_per_cm": [3494, 3124, 3075, 3000, 1506, 1487, 1468, 1442, 1176, 1129, 1040, 761, 269, 194, 140, 115], "change_of_zero_point_energy_on_adsorption_eV": 0.07}, "other_relaxed_structures": [{"binding": "No atom of it is within bonding distance of the surface. It donates 1 hydrogen bond and accepts 1 hydrogen bond.", "energy_from_the_same_zero_eV": -0.62}, {"binding": "No atom of it is within bonding distance of the surface. It accepts 1 hydrogen bond.", "energy_from_the_same_zero_eV": -0.41}], "structure": {"about": "In Å, from the slab's nearest atom, with z along the outward normal.", "cell_ang": [[12.878, 0.0, 0.0], [-6.439, 11.153, 0.0], [0.0, 0.0, 26.0]], "adsorbate": ["C -0.86 -1.93 1.30", "O -1.08 -0.56 0.97", "H -1.73 -2.36 1.80", "H -0.63 -2.53 0.42", "H -0.01 -1.97 1.98", "H -1.85 -0.50 0.38"], "nearest_atoms_of_the_slab": ["H 0.00 0.00 0.00", "O -2.96 -0.34 -1.00", "H -3.33 -1.25 -1.04", "O 0.65 0.36 -0.69", "H 1.63 -2.80 -0.94", "H 0.30 -4.72 -0.83", "O -1.20 -2.91 -2.26", "O 1.25 -4.52 -0.81", "Si -3.45 0.97 -1.81", "O -3.42 -2.98 -0.83", "O 2.05 -1.92 -1.07", "O -1.70 -5.08 -1.08", "Si -2.44 -3.85 -1.81", "O -2.12 1.76 -2.27", "Si 1.35 -0.63 -1.76", "H 0.82 2.01 -0.85", "O -4.33 1.96 -0.85", "H -4.37 -3.22 -0.84", "O 0.33 -0.97 -2.98"]}}, "orbital_levels_from_the_vacuum_eV": {"about": "A thin slab's edges differ from a thick crystal's, and may be those of either face. An empty level within 1.2 eV of the vacuum is left out.", "r²SCAN+rVV10": {"clean_slab_over_the_whole_zone": {"highest_filled": -8.37, "lowest_empty": -1.91}, "free_adsorbate": {"highest_filled": -6.6}, "with_the_adsorbate_on_the_mesh": {"highest_filled": -7.44, "lowest_empty": -1.76, "shares_of_those_on_the_adsorbate": [0.86, 0.01]}}, "HSE06": {"clean_slab_over_the_whole_zone": {"highest_filled": -9.29, "lowest_empty": -1.64}, "free_adsorbate": {"highest_filled": -7.58}, "with_the_adsorbate_on_the_mesh": {"highest_filled": -8.35, "lowest_empty": -1.49, "shares_of_those_on_the_adsorbate": [0.86, 0.02]}}}, "runs_below": "They are those on the slab with its adsorbate, and any that ran out of memory. The references' had like inputs, and are left out with their warnings. The first steps were stopped after six on purpose, which the DFT code can call a failure.", "run_times": ["search for poses with the learned potential PET-MAD-S 1.6.0 and D3 (153 atoms): 2,502 s on 16 vCPUs (AMD EPYC).", "r²SCAN+rVV10 first steps from several poses in the DFT code, 3 runs (153 atoms): 175 to 371 s each on 8 vCPUs (AMD EPYC).", "r²SCAN+rVV10 relaxation, 2 runs (153 atoms): 88 to 157 s each on 8 vCPUs (AMD EPYC).", "r²SCAN+rVV10 forces at displaced structures, for vibrations, in the DFT code (153 atoms): 640 s on 8 vCPUs (AMD EPYC).", "r²SCAN+rVV10 single point, 3 runs (153 atoms): 121 to 190 s each on 8 vCPUs (AMD EPYC).", "rev-vdW-DF2 and RPBE single points (153 atoms): 38 s on 8 vCPUs (AMD EPYC).", "HSE06 single point (153 atoms): 12 s on one H200.", "ωB97M-V single point (153 atoms): 25 s on one H200."]}